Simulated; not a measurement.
{"title": "PF₃ breaking its P–F bond, on bare β-Si₃N₄(0001)", "sort": "an etchant's dissociation", "process": "chemical etching, by neutral molecules or atoms in a vacuum, with no ions, light or solvent", "equation": "the surface + PF₃(g) → F (on 1 Si) + PF₂ (on 1 N and 1 Si)", "notation": "A star marks an atom that is bound to the rest of the solid, a dot a dangling bond, and (g) one molecule or atom in the gas.", "surface": "bare β-Si₃N₄(0001).", "molecules": ["PF₃, phosphorus trifluoride"], "series": [{"series": "A molecule breaks one of its bonds on a bare surface (the surface: bare β-Si₃N₄(0001))", "what_changes": "the etchant", "here": "PF₃"}, {"series": "A molecule breaks one of its bonds on a bare surface (the etchant: PF₃)", "what_changes": "the surface and its site", "here": "bare β-Si₃N₄(0001)"}], "method": {"slab": "The slab was cut from the bulk crystal, with five atomic planes. Its lowest layers are held at the bulk's places, and their cut bonds are capped with H. Its top was annealed with the learned potential PET-MAD-S 1.6, and r²SCAN+rVV10 then chose among several forms. For this record DFT relaxed all but the 60 held atoms of the slab's 123 (Si₄₅N₆₀H₁₈), in a periodic cell of 13.16 by 13.16 Å at 120° (1.50 nm²) that is 25 Å high. The cell's sides and the held atoms' places were set beforehand, with our DFT code, another plane-wave PAW code.", "dft": "Plane-wave PAW DFT in VASP 6.6.1, with a cutoff of 500 eV, the Γ point alone, Gaussian smearing of 0.01 eV and a dipole correction. Each gas is one molecule in a box, at the same cutoff. The PAW datasets are VASP's F_GW_new, H_GW, N_GW_new, P_h and Si, whose projectors are applied in real space on slabs. Structures were converged on r²SCAN+rVV10's own forces, to 0.03 eV/Å unless a doubt says otherwise, by our optimiser, in which a learned potential only chooses the next point. Each energy is then a single point from a fresh start, with its total moment held at a whole number. Where a closed shell on a slab had orbitals that polarise easily, or a narrow gap, a start with opposed moments was tried too, and a triplet if that won, if the gap was narrow or, in r²SCAN+rVV10, if one atom had filled and empty levels close together. A molecule with a small gap was tried at other total moments. Other methods began from r²SCAN+rVV10's moments, and on a slab kept an open shell's total. The lowest state is given, and that search can miss a lower one. The values in HSE06-D3(BJ), rev-vdW-DF2 and RPBE are such single points on r²SCAN+rVV10's structures, and not those methods' own minima or saddles. RPBE has no dispersion term, so can put a state that dispersion binds, as it does a large adsorbed molecule, far too high. Short launches in RPBE start each run, seed its spins, and print the charges of r²SCAN+rVV10's orbitals, which they then hold still. Their energies and forces, of which VASP can warn, aren't used. HSE06's exact exchange is on VASP's coarser grid (PRECFOCK = Fast), which by an estimate puts about 1% of such cases off by 0.02 to 0.05 eV, or over 10% of a small value.", "search": "Paths were searched with the potential PET-MAD (PET-MAD-S 1.6, learned from r²SCAN without spin), with D3(BJ) added. From 8 choices of reacting atoms it relaxed 144 poses with the bonds half made, tried to climb from 19 of them to saddles, and drove the bonds from 10 other starts, and found 9 paths, repeats included. 4 of the lowest paths were then tried in DFT. The record gives one that runs downhill from the gas if there is one, and otherwise the lowest, preferring those without side reactions. Each saddle has a negative curvature in DFT, and was followed down on both sides. A lower path, or another reaction altogether, may exist. Any barrier between the gas and the path's start wasn't searched for in DFT. Beside those counts, a second search from 40 new starts, with another learned potential, offered DFT no further path. The lowest product was sought from poses of the whole gas, and then by 205 relaxations in another learned potential, with the fragments set down at random sites or as in like cases' products. DFT relaxed 3 of the forms that those searches gave. The times that are listed leave out those searches' runs on the potentials.", "zero_point_terms": "They are harmonic, from the vibrations of 11 atoms at and around the reacting bonds, with all the others held. DFT's are from central differences of 0.03 Å, which soften the turning of an X–H, so that a free H₂'s or HF's reads up to about 200i cm⁻¹. "}, "known_errors": ["This sort of step hasn't been checked against measurements. Where 17 saddles from the same search were set against experiments, mostly for small molecules on silicon and metals, r²SCAN+rVV10's energy from the gas was off by 0.38 eV on average (70% of their mean size), and too low in 16. These checks, and any counts of repeated searches, are from calculations in our DFT code, another code. The quickest 26 of 28 steps that were searched afresh in both codes had the same sort of outcome, though in one a search found only a part of the path. Their r²SCAN+rVV10 barriers and other energies differed by a mean 0.018 eV (under 2%), and by at most 0.05 eV but for two reaction energies (0.13 and 0.28 eV), whose searches probably found different products. The other 2 weren't compared.", "In a random 44 steps with a whole barrier, a harder search from another seed moved that by a mean 0.04 eV (3%), and lowered no highest saddle by over 0.05 eV, but in two it found only a barrier 0.3 or 0.5 eV (5 or 48%) higher. Of eight with a partial or stray path, it lowered one by 1.05 eV (75% of those barriers' mean). Of 11 with no barrier, it gave a saddle in one. ", "Energies are electronic ones, extrapolated to no smearing, with no zero-point, thermal or entropy terms and no spin–orbit coupling. They hold for this slab and coverage, and the slab's size wasn't varied for this case.", "The usual search tries only some starts, at nearby pairs of sites, so for a dissociation it can miss a much easier route, such as an attack from another side or by a farther atom."], "doubts": ["This is the cleaved face, whose threefold Si and twofold N atoms have states in the gap. The crystal's own narrow channels run straight through the slab, to its held back.", "Some of these results are doubtful; see the notes after them."], "reacting_bonds": {"mechanism_searched": "One P–F bond parts. The halves were drawn towards open atoms of the surface, but are free to end anywhere, or to part further.", "site_and_mechanism": "with F drawn to Si and P to N", "bonds_to_break": ["F125–P124"], "pairs_that_the_search_drew_together": ["Si85–F125", "N103–P124"]}, "outcome": "One saddle was found on the path.", "values": [{"quantity": "barrier, for a later part of the step", "definition": "The energy of the saddle less that of the path's start.", "eV": {"r²SCAN+rVV10": 0.08, "HSE06-D3(BJ)": 0.08, "rev-vdW-DF2": 0.06, "RPBE": 0.1}, "agreement": "The slab's 3 methods with dispersion span 0.02 eV.", "zero_point_term_to_add_eV": {"r²SCAN+rVV10": 0.0}}, {"quantity": "saddle's energy from the gas, for a later part of the step", "definition": "The energy of the saddle less that of the reactants apart. It's negative where the saddle lies below the gas's level.", "eV": {"r²SCAN+rVV10": -1.66, "HSE06-D3(BJ)": -1.67, "rev-vdW-DF2": -1.41, "RPBE": -0.64}, "agreement": "The slab's 3 methods with dispersion agree on the sign, and span 0.26 eV, or 16% of r²SCAN+rVV10's value. RPBE, without dispersion, has the same sign as r²SCAN+rVV10.", "zero_point_term_to_add_eV": {"r²SCAN+rVV10": 0.07}}, {"quantity": "reverse barrier, for a part of the step", "definition": "The energy of the saddle less that of the path's end.", "eV": {"r²SCAN+rVV10": 3.07, "HSE06-D3(BJ)": 3.1, "rev-vdW-DF2": 2.79, "RPBE": 2.76}, "agreement": "The slab's 3 methods with dispersion span 0.31 eV, or 10% of r²SCAN+rVV10's value.", "zero_point_term_to_add_eV": {"r²SCAN+rVV10": -0.03}}, {"quantity": "adsorption energy, as an adduct", "definition": "The energy of the path's start less that of the reactants apart. It's negative where the gas binds, and includes the adduct's new bonds (Si85–P124 at 2.34 Å and N103–P124 at 1.95 Å). Only places near the reacting sites were searched.", "eV": {"r²SCAN+rVV10": -1.74, "HSE06-D3(BJ)": -1.75, "rev-vdW-DF2": -1.47, "RPBE": -0.74}, "agreement": "The slab's 3 methods with dispersion agree on the sign, and span 0.28 eV, or 16% of r²SCAN+rVV10's value. RPBE, without dispersion, has the same sign as r²SCAN+rVV10.", "zero_point_term_to_add_eV": {"r²SCAN+rVV10": 0.08}}, {"quantity": "reaction energy", "definition": "The energy of the path's end less that of the reactants apart. It's negative where the step releases energy. The product is the minimum in which this path ends, and may not be the lowest.", "eV": {"r²SCAN+rVV10": -4.72, "HSE06-D3(BJ)": -4.77, "rev-vdW-DF2": -4.2, "RPBE": -3.4}, "agreement": "The slab's 3 methods with dispersion agree on the sign, and span 0.57 eV, or 12% of r²SCAN+rVV10's value. RPBE, without dispersion, has the same sign as r²SCAN+rVV10.", "zero_point_term_to_add_eV": {"r²SCAN+rVV10": 0.1}}], "notes": ["A separate search over sites and conformers found no product of this equation alone that lies more than 0.05 eV below this path's.", "In the potential, 1 of the 9 paths that were found reached the product with no saddle."], "states": {"about": "All of these are r²SCAN+rVV10's, unless a key names another method. An atom's number is its place in the cell, and a bonded neighbour is any atom within about 1.3 times the sum of the covalent radii, which at a saddle can be a mere contact. Energies count from the surface before the step, with any arriving gas far away. An imaginary wavenumber is from DFT's curvature along a direction that the optimiser's model gave, so its size is roughly a lower limit. A slab's gap and edges are those of the whole thin slab at its k-points, surface states and underside included, so they aren't the material's own. Where a molecule has no bound empty level, its LUMO is a state of its box. The dipole is the whole cell's, and is positive where its positive end is on top. Bader's charges are from VASP's smooth valence density, in basins that critic2 found, and in tests lay up to 0.23 e from those of our DFT code (about 6% of Si's, and 10% of H's). ", "in_order": [{"state": "the surface before the step", "is": "a minimum", "bonded_neighbours_Å": {"Si85": "N99 1.60, N79 1.70, N94 1.74", "N103": "Si93 1.60, Si67 1.68"}, "bader_charges_e": {"Si85": 2.91, "N103": -2.15}, "gap_eV": {"r²SCAN+rVV10": 2.87, "HSE06-D3(BJ)": 3.77}, "band_edges_from_the_vacuum_eV": {"r²SCAN+rVV10": {"highest_filled": -6.21, "lowest_empty": -3.34}, "HSE06-D3(BJ)": {"highest_filled": -6.76, "lowest_empty": -2.99}}, "dipole_e_Å": -1.16}, {"state": "the arriving gas", "is": "a molecule of PF₃", "lengths_Å": {"F125–P124": 1.57}, "bonded_neighbours_Å": {"P124": "F125 1.57, F126 1.57, F127 1.57", "F125": "P124 1.57"}, "bader_charges_e": {"P124": 2.4, "F125": -0.8}, "homo_lumo_gap_eV": {"r²SCAN+rVV10": 7.1, "HSE06-D3(BJ)": 8.04}}, {"state": "the adsorbed complex", "is": "a minimum off the path, the lowest that was found with the gas whole, which may lie at another site", "energy_eV": -1.33, "lengths_Å": {"F125–P124": 1.57, "F127–Si89": 1.72, "P124–N99": 2.63}, "other_bonds_since_the_reactants": "Si89–F127 formed"}, {"state": "the path's start", "is": "a minimum", "energy_eV": -1.74, "lengths_Å": {"F125–P124": 1.57, "Si85–F125": 3.42, "N103–P124": 1.95}, "bonded_neighbours_Å": {"Si85": "N99 1.63, N79 1.74, N94 1.81, P124 2.34", "N103": "Si93 1.65, Si67 1.75, P124 1.95", "P124": "F126 1.55, F125 1.57, F127 1.61, N103 1.95, Si85 2.34", "F125": "P124 1.57"}, "bader_charges_e": {"Si85": 2.91, "N103": -2.13, "P124": 2.35, "F125": -0.8, "sum over the atoms from the gas": -0.04}, "gap_eV": {"r²SCAN+rVV10": 2.13, "HSE06-D3(BJ)": 3.0}, "dipole_e_Å": -1.3, "other_bonds_since_the_reactants": "Si85–P124 formed"}, {"state": "the saddle", "is": "a saddle", "energy_eV": -1.66, "lengths_Å": {"F125–P124": 1.64, "Si85–F125": 3.61, "N103–P124": 1.82}, "bonded_neighbours_Å": {"Si85": "N99 1.63, N79 1.75, N94 1.82, P124 2.36", "N103": "Si93 1.66, Si67 1.74, P124 1.82", "P124": "F126 1.55, F127 1.61, F125 1.64, N103 1.82, Si85 2.36", "F125": "P124 1.64"}, "bader_charges_e": {"Si85": 2.88, "N103": -2.17, "P124": 2.38, "F125": -0.8, "sum over the atoms from the gas": 0.0}, "gap_eV": {"r²SCAN+rVV10": 2.2, "HSE06-D3(BJ)": 3.04}, "dipole_e_Å": -1.31}, {"state": "the path's end", "is": "a minimum", "energy_eV": -4.72, "lengths_Å": {"F125–P124": 3.19, "Si85–F125": 4.92, "N103–P124": 1.63}, "bonded_neighbours_Å": {"Si85": "N99 1.62, N79 1.74, N94 1.78, P124 2.32", "N103": "P124 1.63, Si93 1.78, Si67 1.82", "P124": "F127 1.54, F126 1.55, N103 1.63, Si85 2.32", "F125": "Si93 1.57"}, "bader_charges_e": {"Si85": 2.94, "N103": -2.21, "P124": 2.27, "F125": -0.83, "sum over the atoms from the gas": -0.14}, "gap_eV": {"r²SCAN+rVV10": 2.87, "HSE06-D3(BJ)": 3.77}, "dipole_e_Å": -1.08, "other_bonds_since_the_reactants": "Si85–P124 and Si93–F125 formed"}]}, "structures": {"about": "Positions in Å of the reacting groups and the atoms that hold them, with the vacuum along +z. The minima and saddles are r²SCAN+rVV10's. The slab is periodic in its plane, so two bonded atoms may be printed a cell apart.", "the path's start": "Si67 2.69 -0.14 11.54; N79 2.03 1.44 11.51; Si85 1.38 2.12 12.98; Si93 1.36 -2.32 12.79; N94 2.18 3.72 13.26; N99 -0.23 2.29 13.02; N103 2.07 -0.85 13.02; P124 2.02 0.45 14.48; F125 0.96 -0.49 15.14; F126 3.42 -0.06 14.92; F127 1.93 1.47 15.72", "the saddle": "Si67 2.73 -0.13 11.51; N79 2.03 1.43 11.51; Si85 1.36 2.08 13.00; Si93 1.33 -2.31 12.83; N94 2.18 3.69 13.27; N99 -0.25 2.27 13.02; N103 2.14 -0.87 12.97; P124 1.78 0.22 14.38; F125 0.74 -0.99 14.79; F126 3.12 -0.13 15.09; F127 1.23 1.01 15.67", "the path's end": "Si67 2.70 -0.15 11.52; N79 2.03 1.43 11.51; Si85 1.39 2.20 12.94; Si93 1.13 -2.39 13.05; N94 2.19 3.75 13.27; N99 -0.22 2.30 13.02; N103 2.04 -0.86 13.06; P124 1.97 0.32 14.17; F125 0.27 -2.38 14.37; F126 3.21 0.22 15.09; F127 0.87 -0.02 15.20"}, "notes_on_the_results": {"doubts": ["One of the potential's lowest adsorbed complexes reacted as DFT relaxed it, by this step or another, so there may be a way with no barrier.", "The path starts from an adduct, with N103–P124 formed already. No saddle was located for that, and any adsorption energy may be an adduct's."]}, "run_times": ["search for the step's paths with the learned potential PET-MAD and D3(BJ) (127 atoms): 5,317 s on 16 vCPUs (AMD EPYC).", "starts for a second search with the learned potential PET-MAD and D3(BJ) (127 atoms): 540 s on 8 vCPUs (AMD EPYC).", "searches for saddles and their ends with a learned potential, and not DFT (127 atoms): 126 s on one shared H100.", "r²SCAN+rVV10 relaxation in VASP, with the learned potential PET-MAD choosing the steps, 6 runs (123 to 127 atoms): 281 to 494 s each on 32 vCPUs (AMD EPYC, Intel Xeon).", "r²SCAN+rVV10 single point in VASP, after a rough start in RPBE, 9 runs (123 to 127 atoms): 245 to 443 s each on 32 vCPUs (AMD EPYC, Intel Xeon).", "r²SCAN+rVV10 relaxation of a molecule in VASP, with the learned potential PET-MAD choosing the steps (4 atoms): 199 s on 8 vCPUs (Intel Xeon).", "r²SCAN+rVV10 single point of a molecule in VASP, after a rough start in RPBE (4 atoms): 167 s on 8 vCPUs (AMD EPYC).", "r²SCAN+rVV10 search for saddles and their ends in VASP, with the learned potential PET-MAD choosing the steps (127 atoms): 12,366 s on 32 vCPUs (Intel Xeon).", "rev-vdW-DF2 single point of a molecule in VASP, after a rough start in RPBE (4 atoms): 34 s on 8 vCPUs (AMD EPYC).", "RPBE single point of a molecule in VASP, after a rough start in RPBE (4 atoms): 20 s on 8 vCPUs (AMD EPYC).", "HSE06-D3(BJ) single point of a molecule in VASP, after a rough start in RPBE (4 atoms): 28 s on 8 vCPUs (AMD EPYC).", "rev-vdW-DF2 single point in VASP, after a rough start in RPBE, 4 runs (123 to 127 atoms): 152 to 281 s each on 16 vCPUs (AMD EPYC, Intel Xeon).", "RPBE single point in VASP, after a rough start in RPBE, 4 runs (123 to 127 atoms): 120 to 195 s each on 16 vCPUs (AMD EPYC).", "HSE06-D3(BJ) single point in VASP, after a rough start in RPBE, 4 runs (123 to 127 atoms): 453 to 517 s each on 32 vCPUs (AMD EPYC, Intel Xeon).", "r²SCAN+rVV10 force constants by finite differences in VASP, 4 runs (123 to 127 atoms): 3,488 to 6,342 s each on 32 vCPUs (AMD EPYC, Intel Xeon).", "r²SCAN+rVV10 force constants by finite differences in VASP (4 atoms): 601 s on 8 vCPUs (AMD EPYC)."]}